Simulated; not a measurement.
{"formula": "Cs2Cu2VTe4", "space_group": "C222", "property": "band gap", "method": {"name": "HSE06, without phonons or spin–orbit coupling", "program": "dft", "known_error": "In our tests on 44 magnetic insulators of 3d metals, HSE06 missed the measured gap, mostly an edge of absorption, by 0.7 eV on average, and was usually too wide."}, "notes": ["The least direct gap is taken within one spin.", "Spin–orbit coupling, which is left out, may narrow or close this gap.", "In our tests on 257 tellurides, it took 0.2 eV off the gap in the median, and up to 0.6.", "HSE06 can open a false gap in a magnetic chalcogenide, pnictide or intermetallic compound of V, Cr, Fe, Co or Ni that is really a metal, or make a real gap far too wide: in one of our tests three times the measured one.", "HSE06 with spin–orbit coupling isn't set up here for magnets.", "Coordinates of k are in the reciprocal axes of the conventional cell.", "The remaining notes are on the crystal's structure and ground state.", "r²SCAN+rVV10 can give a metal moments that are too large, or that the real one lacks, and can choose the wrong order."], "caution": "The crystal's structure or ground state is in some doubt; see the notes after the results.", "structure": {"cell": {"a": 6.179, "b": 14.954, "c": 6.174}, "sites": [["Cs", "4k", 0.25, 0.25, 0.2544], ["Cu", "2a", 0, 0, 0], ["Cu", "2c", 0.5, 0, 0.5], ["V", "2b", 0, 0.5, 0], ["Te", "8l", 0.2471, 0.4052, 0.7535]], "relaxed_in": "r²SCAN+rVV10", "starting_structure": "a calculated one, made by putting other elements into a structure from the Materials Project or the Crystallography Open Database and relaxing it with the learned potential PET-OMat"}, "values": {"band_gap_eV": 0.37, "gap_type": "indirect", "valence_top_at": "zone-boundary point k = (0.5, 0.5, 0.5)", "conduction_bottom_at": "Γ", "least_direct_gap_eV": 1.04, "least_direct_gap_at": "zone-boundary point k = (0.5, 0.5, 0.5)", "band_gap_with_spin_orbit_eV": null}, "ground_state": {"method": "r²SCAN+rVV10", "program": "dft", "energy_above_hull_meV_per_atom": 0, "band_gap_eV": 0.0, "band_gap_with_spin_orbit_eV": 0.0, "magnetic_order": "ferromagnetic", "kind_of_order_is_decided_in_this_method": false}, "notes_on_the_results": {"notes": ["Both edges belong to the majority spin.", "The remaining notes are on the crystal's structure and ground state.", "The magnetic order is undecided, since the lowest states are too close to rank with confidence."]}, "run_times": {"this_property": ["HSE06 single point with band energies (9 atoms, 75 k-points, bands at 7 k-points, spin-polarised): 4.2 min on 16 vCPUs (Intel Xeon).", "HSE06 single point with band energies (9 atoms, 75 k-points, bands at 7 k-points, spin-polarised): 2.6 min on 32 vCPUs (Intel Xeon).", "PBEsol+U single point, 4 runs (9 atoms, 15 k-points, spin-polarised): 9 to 13 s each on 4 vCPUs, summing to 43 s.", "PBEsol+U search for the lowest filling of the orbitals (9 atoms, 15 k-points, spin-polarised, light settings): 23 s on 4 vCPUs (AMD EPYC).", "Together these used 2.6 vCPU-hours."]}}